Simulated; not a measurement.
{"formula": "Ca7Mg2N6", "space_group": "C2/m", "property": "Bader charges", "method": {"name": "r²SCAN, with Bader's analysis of the density", "program": "our DFT code", "known_error": "In our tests on over 100 crystals, our DFT code's and VASP's mean charges of an element differed by 0.01 e in the median, and by about 0.3 e at most, in perchlorates, where our DFT code's match a calculation with all the electrons."}, "notes": ["Sites are numbered by element in the order of the structure's list, and are given only where an element's atoms differ by 0.05 e or more.", "A Bader charge is not an oxidation state: in a salt it's usually smaller, and in an alloy it also counts how the atoms share the space.", "Our own script averages the atoms' charges, and gives any maximum of the density on a bond between two like atoms of a non-metal or metalloid to those atoms.", "The remaining notes are on the crystal's structure and ground state.", "The gap in r²SCAN is typically 20 to 30% too narrow, by our tests."], "values": {"mean_charges_e": {"Ca": 1.38, "Mg": 1.64, "N": -2.15}, "charges_of_unlike_sites_e": {"Ca1": 1.45, "Ca2": 1.36, "Ca3": 1.37, "N1": -2.19, "N2": -2.14}, "mean_basin_volumes_Å3": {"Ca": 13.7, "Mg": 5.6, "N": 22.7}}, "structure": {"cell": {"a": 6.076, "b": 12.546, "c": 6.393, "beta": 94.23}, "sites": [["Ca", "2a", 0, 0, 0], ["Ca", "4h", 0, 0.123, 0.5], ["Ca", "8j", 0.1515, 0.328, 0.8261], ["Mg", "4i", 0.3786, 0, 0.6721], ["N", "4i", 0.2568, 0, 0.3416], ["N", "8j", 0.2412, 0.3554, 0.1966]], "relaxed_in": "r²SCAN", "starting_structure": "a calculated one from the Alexandria database"}, "ground_state": {"method": "r²SCAN", "program": "our DFT code", "energy_above_hull_meV_per_atom": 81, "magnetic_order": "none"}, "run_times": {"this_property": ["Our DFT code, r²SCAN single point with Bader charges (15 atoms, 160 k-points): 8 s on 16 vCPUs (AMD EPYC)."]}}